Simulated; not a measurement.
{"formula": "Y3Ag4Zn4", "space_group": "Immm", "property": "optical response and colour of a metal", "method": {"name": "r²SCAN", "program": "dft", "known_error": "In our tests on 21 metals, its reflectance near 633 nm missed the measured one by 4 percentage points in the median, but by 19 to 28 in copper, TiN and AuAl₂, and in an earlier test by 38 in VN."}, "notes": ["The spectrum is that of independent particles, without local fields or spin–orbit coupling. The free electrons' damping isn't calculated, but taken as 0.1 eV. The transitions between bands are smeared by 0.1 eV, and their lifetimes, which would smooth peaks and dips, are left out.", "A reflectance is a flat surface's at normal incidence, and the colour is that of its mirror reflection in daylight. They and ε are means over polarisations. The film is free-standing and has that mean ε, and the sunlight is AM1.5G. The sphere is far smaller than the wavelength, and a value for a range is a mean over photon energy.", "r²SCAN puts the filled d bands of Ag too high, so any transitions from them begin too low, in a true metal by some tenths of an eV.", "The lowest plasmon is taken as the first energy at which ε₁ rises through zero with an ε₂ under 2, or under 5 if that zero is sharp. The strongest peak of energy loss can lie far higher. Over 8 eV ε₁ often grazes zero, so the plasmon can be many eV wide, and another zero could have counted. Its energy hasn't been tested against measurement."], "structure": {"cell": {"a": 3.583, "b": 4.516, "c": 27.447}, "sites": [["Y", "2a", 0, 0, 0], ["Y", "4j", 0.5, 0, 0.3583], ["Ag", "4i", 0, 0, 0.2602], ["Ag", "4j", 0.5, 0, 0.0937], ["Zn", "4i", 0, 0, 0.4542], ["Zn", "4j", 0.5, 0, 0.1881]], "relaxed_in": "r²SCAN", "starting_structure": "a calculated one from the Alexandria database"}, "values": {"unscreened_plasma_energy_of_free_electrons_eV": 4.83, "least_unscreened_plasma_energy_over_polarisations_eV": 4.38, "polarisation_of_plasmon_and_onset": "along a", "lowest_plasmon_eV": 11.63, "interband_onset_eV": null, "reflectance_percent": {"450 nm": 51, "550 nm": 68, "633 nm": 70, "650 nm": 71}, "permittivity_at_633_nm": {"ε1": -10, "ε2": 9.5}, "interband_ε2": {"0.5 eV": 105, "0.75 eV": 48, "1 eV": 34, "1.25 eV": 20, "1.5 eV": 14, "2 eV": 9.1, "3 eV": 3.9, "5 eV": 6.1}, "plasmonic_quality_−ε1/ε2_at_633_nm": 1.1, "colour_CIELAB": {"L*": 86, "a*": -4, "b*": 15, "C*": 15}, "sunlight_absorbed_by_an_opaque_piece_percent": 29, "daylight_through_a_10_nm_film_percent": 42, "width_of_hyperbolic_range_eV": 0.0, "absorption_of_a_small_sphere_in_water_um2_per_um3": {"400 to 700 nm": 38, "700 to 1350 nm": 4.0}, "mean_interband_ε2_from_800_to_2500_nm": 38}, "ground_state": {"method": "r²SCAN", "program": "dft", "energy_above_hull_meV_per_atom": 64, "magnetic_order": "none"}, "notes_on_the_results": {"notes": ["The free electrons' plasma energy is 4.83 eV (5.1 along a, 5.0 along b and 4.4 along c). The plasmon is given for light polarised along a, where the crystal conducts best. With the transitions between bands, the lowest plasmon lies at 11.63 eV, where that polarisation's ε₁ rises through zero and ε₂, with the free electrons' part, is 0.97.", "Up to 8 eV, the mean ε₂ of the transitions between bands has a local peak of 7.6 at 4.6 eV. For light polarised along a, the ε₂ of the transitions between bands is already over 1 at 0.3 eV, the lowest energy that is looked at, so no onset is given. A clear window, in which it stays under 1 just above the plasmon, is looked for only where the plasmon lies under 5 eV.", "At 633 nm, by axis, ε is −8.3 + 13i along a, −11 + 7.9i along b and −12 + 7.5i along c. Depending on the polarisation, it reflects 63% along a, 72% along b and 76% along c, a contrast of 13 points.", "Between 0.5 and 5 eV, a small sphere of it in water absorbs with its most prominent peak at 2.74 eV, where its cross-section for each volume is 70 μm² per μm³ and ε is −2.9 + 3.0i for the polarisation that absorbs most. The sphere's plasmon needs ε₁ near −3.5 and a small ε₂.", "From 2.98 eV to 4.66 eV, ε₁ is negative for one polarisation and positive for another. But to count as hyperbolic it has to be larger in size than ε₂ in both, and no such range is 0.05 eV wide. Within that stretch it comes nearest at 3.19 eV, where ε is −2.3 + 5.2i along a, 1.7 + 4.0i along b and 1.7 + 3.8i along c."]}, "run_times": {"this_property": ["r²SCAN single point with independent-particle optics (11 atoms, 288 k-points, 163 bands, k·p interpolation between the k-points): 3.1 min on 4 vCPUs (AMD EPYC)."]}}